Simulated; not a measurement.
{"formula": "SrPt2S4", "space_group": "P2_1/m", "property": "electric field gradients and quadrupole couplings", "method": {"name": "r²SCAN", "program": "dft", "known_error": "In our tests on 74 crystals, 83 quadrupole couplings of various elements lay typically 10% from the measured ones, and within 25% four times in five, though small ones can be far off."}, "notes": ["The gradients are for atoms at rest. Vzz is the tensor's principal value of largest size. A coupling is the size of eQVzz/h, for the isotope's tabulated quadrupole moment Q (Stone, IAEA, INDC(NDS)-0833, 2021). A site's number counts its element's sites in the structure's order.", "Spin–orbit coupling is left out, which can move the gradients at and beside Pt. In our tests it moved some heavy elements' by next to nothing, and Bi's in Bi₂Se₃ by over half.", "The remaining notes are on the crystal's structure and ground state.", "The gap in r²SCAN is typically 20 to 30% too narrow, by our tests."], "caution": "Some of these results are doubtful; see the notes after them.", "structure": {"cell": {"a": 6.748, "b": 6.879, "c": 6.829, "beta": 107.94}, "sites": [["Sr", "2e", 0.294, 0.25, 0.5018], ["Pt", "2a", 0, 0, 0], ["Pt", "2e", 0.5105, 0.25, 0.0013], ["S", "2e", 0.0232, 0.25, 0.7789], ["S", "2e", 0.7966, 0.25, 0.4902], ["S", "4f", 0.3602, 0.0075, 0.1449]], "relaxed_in": "r²SCAN", "starting_structure": "a guess, made by putting other elements into a known structure and scaling its cell"}, "values": {"sites": {"Sr": {"Vzz_1e21_V_per_m2": -3.85, "asymmetry": 0.27, "isotope": "87Sr", "quadrupole_coupling_size_MHz": 28.4, "highest_NQR_line_MHz": 4.7}, "Pt1": {"Vzz_1e21_V_per_m2": null}, "Pt2": {"Vzz_1e21_V_per_m2": null}, "S1": {"Vzz_1e21_V_per_m2": 16.1, "asymmetry": 0.71, "Vzz_axis": "towards a neighbouring S", "isotope": "33S", "quadrupole_coupling_size_MHz": 27.0, "highest_NQR_line_MHz": 14.6}, "S2": {"Vzz_1e21_V_per_m2": 26.1, "asymmetry": 0.05, "Vzz_axis": "towards a neighbouring S", "isotope": "33S", "quadrupole_coupling_size_MHz": 43.8, "highest_NQR_line_MHz": 21.9}, "S3": {"Vzz_1e21_V_per_m2": -7.14, "asymmetry": 0.59, "Vzz_axis": "at 67° to its shortest bond (to Pt)", "isotope": "33S", "quadrupole_coupling_size_MHz": 12.0, "highest_NQR_line_MHz": 6.34}}}, "ground_state": {"method": "r²SCAN", "program": "dft", "energy_above_hull_meV_per_atom": 80, "magnetic_order": "none"}, "notes_on_the_results": {"notes": ["In 10²¹ V/m², Vzz comes out as +15.9 (asymmetry 0.50) at Pt1 and +19.8 (asymmetry 0.47) at Pt2. That isn't given as a value, since it's what is left of large parts that cancel, on which our codes have disagreed.", "By Löwdin's projections, S1's p orbital along the axis of Vzz holds 1.13 electrons, and the two across it 1.56 each on average; S2's p orbital along the axis of Vzz holds 1.04 electrons, and the two across it 1.75 each on average; S3's p orbital along the axis of Vzz holds 1.63 electrons, and the two across it 1.45 each on average. These counts move charge from anions to cations, so they compare only between sites with like neighbours, and to about 0.03 electron. In our tests such counts followed large changes of a gradient, but not always those of about 10%."]}, "run_times": {"this_property": ["r²SCAN single point with electric field gradients (14 atoms, 150 k-points): 11 s on 16 vCPUs (AMD EPYC).", "r²SCAN single point (14 atoms, 150 k-points): 10 s on 16 vCPUs (AMD EPYC).", "Together these used 5.6 vCPU-minutes."]}}